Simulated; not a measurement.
{"material": "amorphous Zn₅₈Si₂₉Al₁₃ oxide", "family": "amorphous oxide semiconductors", "design": {"base": "Zn", "second": "Al", "second_percent": 13, "third": "Si", "third_percent": 29, "fourth": null, "fourth_percent": 0}, "nominal_atomic_percent": {"Al": 5.52, "O": 57.54, "Si": 12.31, "Zn": 24.63}, "method": "One cell of this glass, which learned potentials quenched from the melt and DFT then relaxed. One cell's values scatter about the glass's. Springs kept the hot anions from pairing. So fast a quench leaves more disorder than a real glass has, and the composition may really crystallise or unmix. VASP then calculated the cells in r²SCAN+rVV10 at one k-point, without spin. A cell counts as relaxed if no force is over 0.15 eV/Å. A learned potential proposes how the ions follow a strain or a field, and directions in which it slides are pinned. That can leave one cell's modulus a fifth too high. The moduli are Voigt's averages, an upper bound. Neighbours are counted within 1.32 times the cation's usual distance to its three nearest anions, and their means are over the cations. The mean bond length averages each kind of bond's median. The formation energy is from the elements' crystals and molecules, whose runs had their own cutoff and k-meshes, with no correction. The electrons' responses are plain r²SCAN's. The spectrum is of independent electrons on a finer mesh, with the empty bands raised by HSE06's shift. Tauc's line is fitted where α is 30,000 to 200,000 per cm, and no gap is given where it ends well below the cells' lowest transitions. The index is at 633 nm, from ε∞ in a finite field, with that spectrum's dispersion.", "check_against_measurements": {"summary": "Against measurements on dense films and bulk glasses of oxides and oxynitrides, this method's mean error, and its root-mean-square error in a change, were: density 1% low and 5% (45 cases); Young's modulus 18% low and 21% (29 cases); index 1% high and 3% (34 cases); dielectric constant κ 3% low and 37% (76 cases); Tauc gap 13% low and 23% (31 cases, and 1 with no value). Over amorphous materials of all sorts, they were 1% high and 2% for 50 bond lengths, and 1% high and 13% for 53 coordination numbers. No formation energy or thermal conductivity was compared.", "properties": {"density": {"bar": "met", "least_change_taken_as_resolved": "12%"}, "Young's modulus": {"bar": "missed, with an error in a change of 21% (23% among films), against a bar of 11% and 64% for predicting no change", "least_change_taken_as_resolved": "26%"}, "refractive index": {"bar": "missed, with an error in a change of 4.1% among films, against a bar of 3.5% and 19% for predicting no change", "least_change_taken_as_resolved": "7%"}, "dielectric constant κ": {"bar": "missed, with an error in a change of 37% (45% among films), against a bar of 15% and 90% for predicting no change", "least_change_taken_as_resolved": "57%"}, "mean bond length": {"bar": "missed, with an error in a change of 2.7% among films, against a bar of 2% and 22% for predicting no change", "least_change_taken_as_resolved": "4%"}, "mean coordination number": {"bar": "missed, with an error in a change of 13% (15% among films), against a bar of 10% and 69% for predicting no change", "least_change_taken_as_resolved": "17%"}}}, "atoms_in_the_cell": {"Al": 6, "O": 57, "Si": 12, "Zn": 24}, "density_g_per_cm3": 4.027, "youngs_modulus_gpa": 73.651, "mean_coordination": 4.095, "mean_bond_length_angstrom": 1.848, "formation_energy_ev_per_atom": -2.306, "static_dielectric_constant": 9.078, "refractive_index": 1.738, "bulk_modulus_gpa": 65.818, "shear_modulus_gpa": 28.036, "electronic_dielectric_constant": 2.952, "hse06_gap_between_levels_at_gamma_ev": 4.042, "failures": [], "structure_from_the_learned_potential": {"cubic_cell_side_angstrom": 10.778, "positions_angstrom": {"Al": [[4.907, 9.01, 7.339], [3.309, 2.241, 3.214], [6.334, 1.758, 4.255], [4.499, 4.021, 8.053], [0.269, 1.432, 9.747], [0.817, 1.562, 2.063]], "O": [[7.891, 10.573, 0.947], [5.384, 5.771, 4.136], [3.074, 5.181, 8.197], [5.0, 4.177, 6.399], [5.428, 0.371, 0.341], [3.685, 2.562, 8.526], [7.229, 3.125, 5.061], [10.74, 5.953, 8.935], [9.459, 9.015, 2.36], [6.52, 7.492, 2.405], [0.457, 10.022, 6.346], [5.059, 9.977, 8.767], [9.753, 7.861, 6.998], [7.89, 6.015, 4.311], [0.012, 5.084, 5.779], [1.057, 2.968, 9.159], [9.824, 2.56, 5.567], [9.952, 8.299, 10.254], [3.823, 9.717, 6.167], [9.148, 3.663, 3.273], [7.617, 6.072, 9.943], [1.671, 1.963, 6.777], [4.108, 9.082, 3.626], [0.191, 7.917, 4.715], [7.359, 1.187, 9.58], [0.682, 3.279, 1.974], [5.713, 0.203, 4.753], [7.553, 5.918, 7.285], [5.077, 2.405, 3.291], [1.721, 5.321, 0.64], [4.467, 7.391, 7.821], [0.296, 0.902, 3.593], [7.018, 2.433, 1.081], [0.056, 0.855, 0.597], [3.669, 9.362, 0.188], [6.806, 5.015, 1.957], [8.051, 1.248, 3.804], [3.671, 4.042, 1.92], [6.268, 8.575, 10.698], [8.913, 9.558, 5.094], [2.459, 3.383, 4.302], [2.569, 1.391, 1.807], [7.776, 0.998, 6.998], [6.388, 8.753, 6.447], [1.761, 7.429, 7.527], [9.735, 1.099, 8.661], [0.238, 5.879, 2.777], [8.182, 9.622, 8.489], [1.884, 0.702, 9.27], [5.957, 4.334, 8.94], [3.111, 6.307, 5.717], [1.335, 9.05, 1.747], [8.639, 4.008, 8.442], [3.154, 0.735, 4.351], [4.294, 5.977, 0.205], [9.827, 4.815, 0.698], [3.13, 6.679, 2.491]], "Si": [[5.124, 9.701, 10.327], [7.366, 5.025, 8.693], [3.287, 5.516, 1.348], [2.207, 2.037, 8.295], [0.426, 4.783, 1.587], [8.227, 0.439, 8.442], [3.157, 6.627, 7.396], [10.236, 8.919, 5.798], [8.693, 2.648, 4.415], [6.948, 0.987, 0.348], [4.18, 10.301, 4.722], [6.705, 6.094, 3.2]], "Zn": [[9.704, 5.42, 4.135], [6.046, 6.616, 0.314], [9.511, 6.353, 10.386], [8.123, 9.012, 10.278], [6.633, 4.985, 5.726], [9.749, 5.427, 7.371], [0.313, 7.858, 2.789], [3.816, 4.497, 4.976], [7.584, 8.969, 2.089], [4.079, 7.239, 4.178], [9.514, 10.589, 3.525], [1.164, 6.653, 5.72], [2.835, 0.331, 0.249], [3.148, 8.594, 1.898], [0.229, 7.926, 8.586], [5.493, 3.54, 1.716], [7.283, 10.303, 5.809], [9.029, 2.545, 7.297], [7.823, 7.904, 7.245], [10.571, 9.642, 0.815], [8.357, 3.826, 1.488], [1.398, 0.506, 5.318], [0.931, 3.305, 5.472], [1.485, 4.887, 9.4]]}}, "structure_relaxed_by_dft": {"cubic_cell_side_angstrom": 10.711, "positions_angstrom": {"Al": [[4.865, 8.967, 7.317], [3.278, 2.257, 3.141], [6.289, 1.758, 4.247], [4.489, 3.932, 8.053], [0.217, 1.434, 9.681], [0.774, 1.601, 2.082]], "O": [[7.926, 10.52, 0.907], [5.37, 5.681, 4.127], [3.08, 5.115, 8.159], [4.997, 4.064, 6.401], [5.435, 0.33, 0.438], [3.683, 2.477, 8.545], [7.208, 3.108, 5.033], [10.707, 5.941, 8.867], [9.393, 8.909, 2.317], [6.405, 7.524, 2.499], [0.4, 9.971, 6.378], [5.082, 9.93, 8.737], [9.696, 7.735, 6.887], [7.875, 6.01, 4.29], [0.06, 5.075, 5.724], [1.049, 2.93, 9.113], [9.787, 2.543, 5.545], [9.916, 8.299, 10.151], [3.761, 9.696, 6.176], [9.099, 3.656, 3.246], [7.602, 6.094, 9.864], [1.694, 1.931, 6.755], [4.033, 9.019, 3.642], [0.315, 7.957, 4.637], [7.244, 1.154, 9.481], [0.697, 3.314, 2.028], [5.653, 0.208, 4.726], [7.5, 5.858, 7.227], [5.05, 2.414, 3.273], [1.711, 5.315, 0.619], [4.476, 7.347, 7.842], [0.245, 0.904, 3.591], [7.005, 2.44, 1.052], [10.683, 0.935, 0.62], [3.667, 9.214, 0.19], [6.778, 5.061, 1.904], [7.994, 1.231, 3.764], [3.639, 3.984, 1.88], [6.256, 8.514, 10.681], [8.843, 9.443, 5.029], [2.441, 3.383, 4.256], [2.503, 1.371, 1.79], [7.685, 0.999, 6.904], [6.285, 8.655, 6.337], [1.796, 7.404, 7.47], [9.625, 1.078, 8.6], [0.229, 5.933, 2.718], [8.101, 9.528, 8.353], [1.79, 0.623, 9.242], [5.934, 4.307, 8.949], [3.164, 6.253, 5.707], [1.379, 9.178, 1.604], [8.619, 3.993, 8.419], [3.101, 0.754, 4.322], [4.26, 5.954, 0.202], [9.778, 4.788, 0.663], [3.094, 6.614, 2.514]], "Si": [[5.101, 9.649, 10.301], [7.337, 4.998, 8.657], [3.259, 5.472, 1.342], [2.205, 1.953, 8.292], [0.428, 4.793, 1.571], [8.126, 0.42, 8.344], [3.179, 6.572, 7.382], [10.183, 8.848, 5.74], [8.667, 2.622, 4.38], [6.929, 0.981, 0.342], [4.117, 10.26, 4.716], [6.676, 6.093, 3.2]], "Zn": [[9.675, 5.411, 4.102], [6.015, 6.549, 0.301], [9.503, 6.353, 10.32], [8.061, 8.888, 10.127], [6.6, 4.921, 5.703], [9.719, 5.436, 7.301], [0.38, 7.898, 2.696], [3.83, 4.413, 4.97], [7.497, 8.938, 2.033], [4.118, 7.191, 4.198], [9.421, 10.5, 3.477], [1.227, 6.63, 5.634], [2.485, 0.022, 0.413], [3.166, 8.494, 1.913], [0.254, 7.916, 8.488], [5.482, 3.534, 1.693], [7.218, 10.203, 5.736], [8.948, 2.544, 7.251], [7.75, 7.819, 7.108], [10.386, 9.673, 0.788], [8.316, 3.822, 1.465], [1.367, 0.5, 5.324], [0.953, 3.288, 5.457], [1.484, 4.837, 9.327]]}}, "run_times": ["melt and quench on the learned potential PET-MAD-S 1.6 (with VASP's single points, to correct its pressure), 6 runs (99 to 101 atoms): 1,562 to 3,912 s each on 16 vCPUs (AMD EPYC, Intel Xeon).", "r²SCAN+rVV10 relaxation in VASP, 6 runs (99 to 101 atoms): 711 to 1,678 s each on 16 vCPUs (AMD EPYC, Intel Xeon).", "r²SCAN response to a field in VASP, 4 runs (99 to 101 atoms): 1,383 to 2,511 s each on 16 vCPUs (AMD EPYC).", "r²SCAN+rVV10 force constants in VASP, 4 runs (99 to 101 atoms): 1,181 to 2,147 s each on 16 vCPUs (AMD EPYC).", "r²SCAN+rVV10 elastic constants in VASP, 6 runs (99 to 101 atoms): 1,684 to 2,559 s each on 16 vCPUs (AMD EPYC, Intel Xeon).", "HSE06 levels in VASP, 4 runs (99 to 101 atoms): 265 to 499 s each on 16 vCPUs (AMD EPYC).", "r²SCAN optical spectrum in VASP, 4 runs (99 to 101 atoms): 1,210 to 1,744 s each on 16 vCPUs (AMD EPYC, Intel Xeon)."]}